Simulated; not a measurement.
{"formula": "Sr3SiO", "space_group": "Pnma", "property": "point defect", "of": {"defect": "Li on Sr's site", "site": ["Sr", "8d", 0.2237, 0.0289, 0.7234]}, "method": {"name": "r²SCAN+rVV10 supercell at one k-point, searched from several starting structures in PBEsol, corrected for its size, and set against HSE06's band edges", "program": "VASP 6.6.1, with our DFT code for the band edges and the permittivity, and pydefect 0.10.1 for the correction", "known_error": "Twenty-four acceptors' levels were 0.26 eV from measured ones on average, and mostly too deep; formation energies were 0.5 eV off for Schottky and Frenkel pairs, nearly all in halides, and a like calculation of neutral oxygen vacancies was 0.8 eV off."}, "notes": ["O₂ is taken as no richer than at 1000 K and 1 bar, and all else is at 0 K."], "caution": "Some of these results are doubtful; see the notes after them.", "structure": {"cell": {"a": 7.099, "b": 10.046, "c": 7.103}, "sites": [["Sr", "4c", 0.0069, 0.25, 0.0559], ["Sr", "8d", 0.2237, 0.0289, 0.7234], ["Si", "4c", 0.4811, 0.25, -0.0042], ["O", "4a", 0, 0, 0]], "relaxed_in": "r²SCAN+rVV10", "starting_structure": "a measured one from the Crystallography Open Database"}, "values": {"host_band_gap_eV": 0.7, "stable_charges": [0, -1], "transition_levels": [{"charges": "0/-1", "above_valence_band_eV": 0.01, "below_conduction_band_eV": 0.7, "kind": "shallow acceptor"}], "formation_energy_with_fermi_level_at_valence_band_top_eV": {"0": 1.01, "-1": 1.02}, "formation_energy_with_fermi_level_in_mid_gap_eV": 0.67, "growth_for_these_energies": {"favours_the_defect": "most", "chemical_potentials_from_elements_at_0_K_eV": {"Li": -0.15, "Sr": -0.4}, "in_equilibrium_with": ["solid Li₂O from the Materials Project", "solid SrSi from the Materials Project"]}}, "ground_state": {"method": "r²SCAN+rVV10", "program": "our DFT code", "energy_above_hull_meV_per_atom": 0, "magnetic_order": "none"}, "notes_on_the_results": {"notes": ["Charges from +1 to −1 were calculated, in a supercell of 60 atoms whose images lie 10.0 Å apart. There, at one mean-value k-point, away from Γ, VASP relaxed nine defect structures with PBEsol, and then, with r²SCAN+rVV10, the best at each charge that the defect held. A relaxation stops, often at its first step in the second functional, once it is predicted to gain under 4 meV more in the first or 8 meV in the second, and that gain is counted. One that runs out of steps may have up to 50 meV left. The size correction (after Kumagai and Oba) uses a static permittivity of 24 to 28 by axis, from our DFT code's perturbation theory with r²SCAN. That functional gives this crystal a direct gap of only 0.50 eV, so the permittivity is a rough one, from a coarse k-mesh that avoids the points of high symmetry. Of two sites it is on the one that is lowest at a charge of −1, by 0.00 eV in PBEsol. Its other charges were started only there, and on another site its levels may differ.", "Aligned by the mean electrostatic potential, HSE06's valence-band top lies 0.18 eV below r²SCAN+rVV10's, and its conduction-band bottom 0.06 eV above r²SCAN+rVV10's, whose gap is 0.47 eV with the supercell's settings. Unless it is said below, a deep level stays put while those edges move, so its depth changes by that edge's shift.", "The level (0/−1) is shallow: no deeper state of its hole was found by a search that began in PBEsol, and a hydrogen-like model with a calculated band mass of 0.25 free-electron masses binds it by under 0.01 eV.", "At a charge of −1, it has 2 O at 2.60 Å and 3 Si at 2.89 to 3.65 Å, where Sr had 2 O at 2.54 Å and 3 Si at 3.21 to 3.55 Å, and lies 0.3 Å off the site.", "These numbers aren't settled, and are only for information. With the Fermi level at the valence-band top, the formation energy came out at 3.41 eV at a charge of +1.", "Places off the site weren't searched at a charge of −1, and so small an ion may lie lower at one. Only the nearest neighbours are listed, so longer bonds may be left out.", "The remaining notes are on the crystal's structure and ground state.", "In r²SCAN+rVV10, a gap as narrow as this crystal's is often half the real one, or less."]}, "run_times": {"this_property": ["Our DFT code, r²SCAN single point, 2 runs (20 atoms): 13 s (24 k-points) and 24 s (72 k-points) on 4 vCPUs (AMD EPYC).", "Our DFT code, r²SCAN single point with band energies (20 atoms, 54 k-points, bands at 74 k-points): 15 s on 16 vCPUs (AMD EPYC).", "Our DFT code, r²SCAN single point with band energies, 2 runs (20 atoms): 17 s (54 k-points, bands at 5 k-points) and 17 s (32 k-points, bands at 4 k-points) on 4 vCPUs (AMD EPYC).", "Our DFT code, HSE06 single point (20 atoms, 32 k-points): 62 s on 32 vCPUs (AMD EPYC).", "Our DFT code, r²SCAN DFPT permittivity and Born charges with their ground state (20 atoms, 3×3×3 k-mesh): 3.2 min on 16 vCPUs (AMD EPYC).", "Our DFT code, r²SCAN DFPT Γ-point phonons with their ground state (20 atoms, 3×3×3 k-mesh): 28 min on 16 vCPUs (AMD EPYC).", "pydefect, finite-size charge corrections, 8 runs: 2 to 3 s each on 4 vCPUs (AMD EPYC), summing to 22 s.", "Its runs, timed or not, include those on the perfect crystal, and any on an element, but not those behind its hull of competing phases."]}}